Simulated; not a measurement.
{"formula": "K2Np3O8(SeO3)2", "space_group": "P-1", "property": "electric field gradients and quadrupole couplings", "method": {"name": "r²SCAN+U (U = 1 eV on Np)", "program": "dft", "known_error": "In our tests on 74 crystals, none a known magnet or with a U, 83 quadrupole couplings lay typically 10% from the measured ones, but small ones can be far off, and in four salts with nearly degenerate d orbitals Fe's Mössbauer splittings were mostly 1.6 to 3 times too large."}, "notes": ["The gradients are for atoms at rest. Vzz is the tensor's principal value of largest size. A coupling is the size of eQVzz/h, for the isotope's tabulated quadrupole moment Q (Stone, IAEA, INDC(NDS)-0833, 2021). A site's number counts its element's sites in the structure's order.", "Spin–orbit coupling is left out, which can move the gradients at and beside Np. In our tests it moved some heavy elements' by next to nothing, and Bi's in Bi₂Se₃ by over half.", "The gradients are those of the magnetic state, whose order, uneven filling of the orbitals or slight distortion can give a site a gradient or an asymmetry that the structure's symmetry forbids. Where it makes a site's atoms differ, the largest is given. An NQR line leaves out the hyperfine field of that order, which would split it.", "The remaining notes are on the crystal's structure and ground state.", "The ground state's moments on neptunium are the spins alone, without the orbital moments that spin–orbit coupling brings. The real moments on neptunium, and their order, may be quite different, or they may vanish.", "With spin–orbit coupling a gap in r²SCAN+U is usually too narrow, so it needn't be nearer the real one than the gap without.", "r²SCAN+U can choose the wrong magnetic order, or give one to a crystal that really has none."], "caution": "Some of these results are doubtful; see the notes after them.", "values": {"sites": {"K": {"Vzz_1e21_V_per_m2": 0.55, "asymmetry": 0.73, "Vzz_axis": "at 24° to its shortest bond (to O)", "isotope": "39K", "quadrupole_coupling_size_MHz": 0.795, "highest_NQR_line_MHz": 0.431}, "Np1": {"Vzz_1e21_V_per_m2": null}, "Np2": {"Vzz_1e21_V_per_m2": null}, "Se": {"Vzz_1e21_V_per_m2": -35.3, "asymmetry": 0.11}, "O1": {"Vzz_1e21_V_per_m2": 13.2, "asymmetry": 0.19, "isotope": "17O", "quadrupole_coupling_size_MHz": 8.15, "highest_NQR_line_MHz": 2.43}, "O2": {"Vzz_1e21_V_per_m2": 3.08, "asymmetry": 0.55, "isotope": "17O", "quadrupole_coupling_size_MHz": 1.91, "highest_NQR_line_MHz": 0.544}, "O3": {"Vzz_1e21_V_per_m2": 12.9, "asymmetry": 0.12, "isotope": "17O", "quadrupole_coupling_size_MHz": 7.98, "highest_NQR_line_MHz": 2.39}, "O4": {"Vzz_1e21_V_per_m2": -4.55, "asymmetry": 0.45, "isotope": "17O", "quadrupole_coupling_size_MHz": 2.82, "highest_NQR_line_MHz": 0.815}, "O5": {"Vzz_1e21_V_per_m2": 13.8, "asymmetry": 0.33, "isotope": "17O", "quadrupole_coupling_size_MHz": 8.56, "highest_NQR_line_MHz": 2.52}, "O6": {"Vzz_1e21_V_per_m2": 3.06, "asymmetry": 0.1, "isotope": "17O", "quadrupole_coupling_size_MHz": 1.89, "highest_NQR_line_MHz": 0.567}, "O7": {"Vzz_1e21_V_per_m2": 2.71, "asymmetry": 0.07, "isotope": "17O", "quadrupole_coupling_size_MHz": 1.68, "highest_NQR_line_MHz": 0.504}}}, "structure": {"cell": {"a": 7.014, "b": 6.882, "c": 8.16, "alpha": 105.43, "beta": 102.3, "gamma": 101.13}, "sites": [["K", "2i", 0.289, 0.6221, 0.1559], ["Np", "1a", 0, 0, 0], ["Np", "2i", 0.4088, 0.8203, 0.7711], ["Se", "2i", 0.1604, 0.3152, 0.4434], ["O", "2i", 0.0452, 0.7267, 0.7305], ["O", "2i", 0.0515, 0.2195, 0.9242], ["O", "2i", 0.271, 0.571, 0.4808], ["O", "2i", 0.3128, 0.9705, 0.0134], ["O", "2i", 0.2841, 0.1883, 0.3104], ["O", "2i", 0.3875, 0.0287, 0.6847], ["O", "2i", 0.4258, 0.6051, 0.8513]], "relaxed_in": "r²SCAN+U (U = 1 eV on Np)", "starting_structure": "a guess, made by putting other elements into another crystal's structure, and relaxing or resizing it with learned potentials"}, "ground_state": {"method": "r²SCAN+U", "program": "dft", "energy_above_hull_meV_per_atom": 0, "magnetic_order": "ferrimagnetic", "kind_of_order_is_decided_in_this_method": false}, "notes_on_the_results": {"notes": ["In 10²¹ V/m², Vzz comes out as −93.4 (asymmetry 0.82) at Np1 and +105 (asymmetry 0.18) at Np2. That isn't given as a value, since the f shell may be partly filled, and this calculation can't be relied on for which of its orbitals are filled.", "Where the asymmetry is near 1, Vzz's sign and axis say little.", "The remaining notes are on the crystal's structure and ground state.", "The crystal's relaxation moved far from the starting structure.", "The magnetic order is undecided, since the lowest states are too close to rank with confidence.", "The electrons with a U may settle in several states, and this is the lowest that a search found in this cell."]}, "run_times": {"this_property": ["r²SCAN+U single point with electric field gradients (21 atoms, 120 k-points, spin-polarised): 6.0 min on 16 vCPUs (Intel Xeon)."]}}